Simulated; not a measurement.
{"formula": "Ti2CrIr", "space_group": "P4/mmm", "property": "optical response and colour of a metal", "method": {"name": "r²SCAN", "program": "dft", "known_error": "In our tests on 21 metals, its reflectance near 633 nm missed the measured one by 4 percentage points in the median, but by 19 to 28 in copper, TiN and AuAl₂, and in an earlier test by 38 in VN."}, "notes": ["The spectrum is that of independent particles, without local fields or spin–orbit coupling. The free electrons' damping isn't calculated, but taken as 0.1 eV. The transitions between bands are smeared by 0.1 eV, and their lifetimes, which would smooth peaks and dips, are left out.", "A reflectance is a flat surface's at normal incidence, and the colour is that of its mirror reflection in daylight. They and ε are means over polarisations. The film is free-standing and has that mean ε, and the sunlight is AM1.5G. The sphere is far smaller than the wavelength, and a value for a range is a mean over photon energy.", "These are the figures of the magnetic order that is given, and can change much with that order. The plasma energy and colour can be far off if the moments are false.", "The lowest plasmon is taken as the first energy at which ε₁ rises through zero with an ε₂ under 2, or under 5 if that zero is sharp. The strongest peak of energy loss can lie far higher. Over 8 eV ε₁ often grazes zero, so the plasmon can be many eV wide, and another zero could have counted. Its energy hasn't been tested against measurement.", "The remaining notes are on the crystal's structure and ground state.", "r²SCAN puts the magnetic metals Cr, Fe and Co too low in energy beside many of their compounds, so one that has been made can seem unstable, most of all where that element is among its competing phases.", "r²SCAN can give a metal moments that are too large, or that the real one lacks, and can choose the wrong order."], "caution": "The crystal's structure or ground state is in some doubt; see the notes after the results.", "values": {"unscreened_plasma_energy_of_free_electrons_eV": 4.26, "least_unscreened_plasma_energy_over_polarisations_eV": 4.21, "polarisation_of_plasmon_and_onset": "none, as they are those of the mean ε", "lowest_plasmon_eV": 14.08, "interband_onset_eV": null, "reflectance_percent": {"450 nm": 57, "550 nm": 55, "633 nm": 58, "650 nm": 58}, "permittivity_at_633_nm": {"ε1": 7.9, "ε2": 31}, "interband_ε2": {"0.5 eV": 28, "0.75 eV": 25, "1 eV": 28, "1.25 eV": 29, "1.5 eV": 31, "2 eV": 30, "3 eV": 24, "5 eV": 15}, "colour_CIELAB": {"L*": 80, "a*": 3, "b*": 0, "C*": 3}, "sunlight_absorbed_by_an_opaque_piece_percent": 43, "daylight_through_a_10_nm_film_percent": 15, "width_of_hyperbolic_range_eV": 0.0, "absorption_of_a_small_sphere_in_water_um2_per_um3": {"400 to 700 nm": 9.0, "700 to 1350 nm": 3.4}, "mean_interband_ε2_from_800_to_2500_nm": 28}, "structure": {"cell": {"a": 4.369, "c": 3.028}, "sites": [["Ti", "2e", 0, 0.5, 0.5], ["Cr", "1a", 0, 0, 0], ["Ir", "1c", 0.5, 0.5, 0]], "relaxed_in": "r²SCAN", "starting_structure": "a calculated one from the Open Quantum Materials Database"}, "ground_state": {"method": "r²SCAN", "program": "dft", "energy_above_hull_meV_per_atom": 18, "magnetic_order": "ferromagnetic"}, "notes_on_the_results": {"notes": ["The free electrons' plasma energy is 4.26 eV (4.2 across c and 4.4 along c). The mean ε₁ first rises through zero at 0.71 eV, but with an ε₂ of 30 that is too damped to count as a plasmon. The lowest zero that is sharp, or has little loss, is the plasmon at 14.08 eV.", "Up to 8 eV, the mean ε₂ of the transitions between bands has a local peak of 33 at 1.7 eV. It is already over 1 at 0.3 eV, the lowest energy that is looked at, so no onset is given. A clear window, in which it stays under 1 just above the plasmon, is looked for only where the plasmon lies under 5 eV.", "At 633 nm, by axis, ε is 13 + 31i across c and −2.6 + 31i along c. Depending on the polarisation, it reflects 57% across c and 62% along c, a contrast of 5 points.", "The absorption of a small sphere of it in water has no strong, clear peak between 0.5 and 5 eV, but rises to 35 μm² per μm³ by 5 eV. The sphere's plasmon needs ε₁ near −3.5 and a small ε₂.", "From 2.84 eV to 3.49 eV, ε₁ is negative for one polarisation and positive for another, and that is the widest of several such stretches. But to count as hyperbolic it has to be larger in size than ε₂ in both, and no such range is 0.05 eV wide. Within that stretch it comes nearest at 3.03 eV, where ε is −1.3 + 24i across c and 1.3 + 23i along c.", "The remaining notes are on the crystal's structure and ground state.", "Another structure of this formula, one from the Materials Project in space group Fm-3m, lies 11 meV per atom below the crystal."]}, "run_times": {"this_property": ["r²SCAN single point with independent-particle optics (4 atoms, 3,564 k-points, 891-point k-mesh for the optics, 69 bands, k·p interpolation between the k-points, spin-polarised): 1.7 min on 4 vCPUs (Intel Xeon)."]}}